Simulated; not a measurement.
{"formula": "Y2PdAl8", "space_group": "P4/mmm", "property": "electric field gradients and quadrupole couplings", "method": {"name": "r²SCAN", "program": "dft", "known_error": "In our tests on 74 crystals, 83 quadrupole couplings of various elements lay typically 10% from the measured ones, and within 25% four times in five, though small ones can be far off."}, "notes": ["The gradients are for atoms at rest. Vzz is the tensor's principal value of largest size. A coupling is the size of eQVzz/h, for the isotope's tabulated quadrupole moment Q (Stone, IAEA, INDC(NDS)-0833, 2021). A site's number counts its element's sites in the structure's order."], "caution": "Some of these results are doubtful; see the notes after them.", "structure": {"cell": {"a": 4.285, "c": 11.123}, "sites": [["Y", "2g", 0, 0, 0.3115], ["Pd", "1a", 0, 0, 0], ["Al", "2e", 0, 0.5, 0.5], ["Al", "2h", 0.5, 0.5, 0.3034], ["Al", "4i", 0, 0.5, 0.1243]], "relaxed_in": "r²SCAN", "starting_structure": "a calculated one from the Alexandria database"}, "values": {"sites": {"Y": {"Vzz_1e21_V_per_m2": null}, "Pd": {"Vzz_1e21_V_per_m2": null}, "Al1": {"Vzz_1e21_V_per_m2": 2.39, "asymmetry": 0.21, "Vzz_axis": "at right angles to c", "isotope": "27Al", "quadrupole_coupling_size_MHz": 8.48, "highest_NQR_line_MHz": 2.52}, "Al2": {"Vzz_1e21_V_per_m2": 1.71, "asymmetry": 0.0, "Vzz_axis": "along c", "isotope": "27Al", "quadrupole_coupling_size_MHz": 6.08, "highest_NQR_line_MHz": 1.82}, "Al3": {"Vzz_1e21_V_per_m2": 3.22, "asymmetry": 0.37, "Vzz_axis": "at right angles to c", "isotope": "27Al", "quadrupole_coupling_size_MHz": 11.4, "highest_NQR_line_MHz": 3.34}}}, "ground_state": {"method": "r²SCAN", "program": "dft", "energy_above_hull_meV_per_atom": 33, "magnetic_order": "none"}, "notes_on_the_results": {"notes": ["In 10²¹ V/m², Vzz comes out as +0.05 (asymmetry 0.00) at Y and +0.56 (asymmetry 0.00) at Pd. That isn't given as a value, since it changes much with the k-points.", "By Löwdin's projections, Al1's p orbital along the axis of Vzz holds 0.59 electrons, and the two across it 0.75 each on average; Al2's p orbital along the axis of Vzz holds 0.65 electrons, and the two across it 0.76 each on average; Al3's p orbital along the axis of Vzz holds 0.58 electrons, and the two across it 0.78 each on average. These counts move charge from anions to cations, so they compare only between sites with like neighbours, and to about 0.03 electron. In our tests such counts followed large changes of a gradient, but not always those of about 10%."]}, "run_times": {"this_property": ["r²SCAN single point with electric field gradients (11 atoms, 968 k-points): 6 s on 16 vCPUs (AMD EPYC).", "r²SCAN single point with electric field gradients (11 atoms, 432 k-points): 8 s on 4 vCPUs (AMD EPYC).", "r²SCAN single point (11 atoms, 432 k-points): 14 s on 4 vCPUs (AMD EPYC).", "Together these used 3.1 vCPU-minutes."]}}